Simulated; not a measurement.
{"property": "core-level binding energies and their shifts (XPS)", "surface": "bare C54-TiSi₂(001)", "species": "O (oxygen atom), adsorbed whole. It is bonded to 1 Si and 1 Ti of the surface.", "structure_from": "r²SCAN+rVV10 in our DFT code relaxed it, after a search with a learned potential. It's the lowest structure found in which the adsorbate stays whole, and its reactions, which may lead lower, weren't searched for. In that functional it lies at -6.91 eV from the clean slab and the free adsorbate.", "series": ["Core levels after adsorption of single atoms on bare C54-TiSi₂(001), changing the element", "Core levels after adsorption of OHx on bare C54-TiSi₂(001), changing the number of H", "Core levels after adsorption of O on bare silicides and aluminides, changing the compound"], "slab": "The slab was cut from the bulk crystal, with 4 atomic layers. The lowest 2 are held at the bulk's places. Here its cell has 32 Ti, 64 Si and O in all, on 1.57 nm², which makes 0.64 of the added species per nm². This four-layer slab takes a slight (2×1) distortion, which is calculated and not a measured one. The clean face is metastable, as a rearranged form of a slab of 96 atoms lies about 1.1 eV lower in r²SCAN+rVV10.", "definition": "A binding energy is the energy that takes one electron out of that atom's core shell, with the other electrons relaxed and the nuclei held, as in the main line of an X-ray photoelectron spectrum (XPS). It counts from the Fermi level. For a shift from a gas, the clean face's work function is added. A shift is this line less the other, so that a positive one is a higher binding energy. Its initial-state part is the change in the depth of the shell's Kohn–Sham level without a hole, and its final-state part is the rest, which is negative where the hole is better screened. Satellites, multiplets and vibrations are left out.", "method": "Plane-wave PAW DFT in VASP 6.6.1, in r²SCAN, RPBE and PBEsol, all on that one structure, with a cutoff of 450 eV, real-space projectors, Gaussian smearing of 0.15 eV, a Γ-centred 3×3 mesh, and the Coulomb kernel cut off across the vacuum. The PAW files are Ti_sv, Si_GW and O. Each energy is the difference of two self-consistent total energies, with and without the hole (ΔSCF). The hole is spherical and has no spin, and the rest of the core is frozen. The runs have no spin. The electron goes to the Fermi level. Our own classical correction, for a charge and its mirror image with the calculated dipole, takes out the repulsion of the hole's periodic images. Charges are Bader's, from critic2, and count the hole's own. They're only a rough guide to a shift, since a hole makes its atom's basin swell, and the border between two atoms of one element moves easily. So a species' gain of Bader electrons overstates what the hole draws from the slab, most of all where its atom is bonded to the surface. A bond here is a distance within about 0.4 Å of the sum of two covalent radii.", "scale": "The calculation gives only differences, so each functional is made to match one measured line of each element, which no shift depends on: O 1s at 539.9 eV in H2O gas (as given by Ozaki et al., 2016); Ti 2p3/2 at 453.8 eV from the Fermi level in titanium (as given by the X-Ray Data Booklet); Si 2p3/2 at 107.1 eV in SiH4 gas (our estimate from the 107.3 eV that Ozaki et al., 2016 give for Si 2p, which we take for the doublet's centre).", "known_errors": "Our lab check was on faces of metals, clean and with atoms or small molecules. r²SCAN missed 19 measured shifts of the substrate's own top atoms by 0.07 eV on average, or 20% of their mean size (RPBE by 0.06 eV and PBEsol by 0.06 eV), and by 0.1 at most, and had the right sign in 15 of the 15 of 0.2 eV or more. It missed 34 binding energies by 0.20 eV on average, or 0.05% (RPBE by 0.26 eV and PBEsol by 0.27 eV), and by 0.7 at most. In a change of those from one species or surface to another it missed by 0.29 eV, or 23% of the changes' mean size. That met our own marks. It had no case like this one, with such a species on this sort of substrate, so these values' errors may be larger. The scale of Ti is set in a metallic crystal, and carries over to other materials less well. On such scales r²SCAN's binding energies of gases were off from measurements by -0.1 to +0.1 eV for Sn, -1.2 to -0.3 eV for Ti, -1.1 to -0.3 eV for Cr, +0.3 to +0.4 eV for Fe and +0.2 to +0.9 eV for Co (at most 0.3%), and no other element was tested. A distance between such a line and another element's has that error too, and shifts between like compounds should be surer. On the molecules by which we chose the PAW files, r²SCAN's shifts differed on average from those of all-electron PySCF, whose whole core relaxes, by 0.03 eV for O (2%; 8 molecules; 0.05 eV in the final-state part alone), 0.09 eV for Ti (3%; 3 molecules; 0.10 eV in the final-state part alone) and 0.18 eV for Si (7%; 6 molecules; 0.11 eV in the final-state part alone). In tests on Al, Cu or Ru, a line moved by 0.02 eV on average and 0.07 at most with the holes twice as far apart, at the same coverage (6 holes, in PBEsol); by 0.01 eV on average and 0.02 at most with a finer k-mesh (6 holes, in PBEsol); by 0.04 eV on average and 0.14 at most with a cutoff of 600 eV and exact projectors (6 holes, in r²SCAN). At the top of a tall species the holes' distance moved one by 0.11 eV. No thicker slab of a metal was tested. No shift of a surface species from a free molecule was checked against measurements, and such a one also has the error of the face's vacuum level. The lines are for this coverage, and include the field of the species in the other cells. In three PBEsol tests outside metals, a quarter of the coverage moved a line by 0.14 to 0.37 eV, or 14 to 27% of the species' change to the vacuum level. A line also depends on its structure: bonds 0.02 Å shorter moved one molecule's Hf 4f by 0.22 eV.", "substrate": {"about": "Its own lines are of a hole in a supercell of 108 atoms of the bulk crystal, at the slab's calculated lattice. The scales' crystals have lattices of their own, so even a pure metal's line can differ a little from the one that sets its scale.", "binding_energy_eV": {"Ti 2p3/2": {"r²SCAN": 453.35, "RPBE": 453.39, "PBEsol": 453.36}, "Si 2p3/2": {"r²SCAN": 98.97, "RPBE": 99.08, "PBEsol": 99.16}}, "clean_face's_work_function_eV": {"r²SCAN": 3.76, "RPBE": 3.66, "PBEsol": 3.84}, "work_function_with_the_species_in_r²SCAN_eV": 3.94}, "lines": [{"line": "O 1s", "atom": "O1", "which_is": "O, bonded to Si and Ti of the surface", "atoms_like_it_with_itself": 1, "bond_lengths_ang": {"surface Si": [1.67], "surface Ti": [1.88]}, "height_over_the_clean_face's_outermost_heavy_atom_ang": 1.1, "binding_energy_eV": {"r²SCAN": 529.89, "RPBE": 529.88, "PBEsol": 530.07}, "shifts": [{"from": "free H2O's O bonded to 2 H", "eV": {"r²SCAN": -6.25, "RPBE": -6.36, "PBEsol": -5.98}, "initial-state_part_in_r²SCAN_eV": -0.64, "final-state_part_in_r²SCAN_eV": -5.61}], "in_r²SCAN": {"bader_charge_without_and_with_the_hole_e": [-1.43, -0.91], "species'_gain_of_bader_electrons_with_the_hole": 0.48, "correction_for_the_hole's_images_already_included_eV": 0.0}}, {"line": "Ti 2p3/2", "atom": "Ti2", "which_is": "surface Ti bonded to 6 Si, and to O of the species", "atoms_like_it_with_itself": 1, "bond_lengths_ang": {"Si": [2.54, 2.57, 2.6, 2.71, 2.89, 2.93], "species O": [1.88]}, "height_over_the_clean_face's_outermost_heavy_atom_ang": 0.0, "binding_energy_eV": {"r²SCAN": 454.11, "RPBE": 454.11, "PBEsol": 454.08}, "shifts": [{"from": "the substrate's own line", "eV": {"r²SCAN": 0.76, "RPBE": 0.72, "PBEsol": 0.72}, "initial-state_part_in_r²SCAN_eV": 0.96, "final-state_part_in_r²SCAN_eV": -0.2}], "in_r²SCAN": {"bader_charge_without_and_with_the_hole_e": [1.42, 1.01], "correction_for_the_hole's_images_already_included_eV": 0.0}}, {"line": "Si 2p3/2", "atom": "Si3", "which_is": "surface Si bonded to 2 Si and 3 Ti, and to O of the species", "atoms_like_it_with_itself": 1, "bond_lengths_ang": {"Si": [2.51, 2.53], "Ti": [2.65, 2.69, 2.85], "species O": [1.67]}, "height_over_the_clean_face's_outermost_heavy_atom_ang": 0.1, "binding_energy_eV": {"r²SCAN": 99.76, "RPBE": 99.81, "PBEsol": 99.9}, "shifts": [{"from": "the substrate's own line", "eV": {"r²SCAN": 0.79, "RPBE": 0.73, "PBEsol": 0.74}, "initial-state_part_in_r²SCAN_eV": 0.69, "final-state_part_in_r²SCAN_eV": 0.1}], "in_r²SCAN": {"bader_charge_without_and_with_the_hole_e": [0.42, -0.05], "correction_for_the_hole's_images_already_included_eV": 0.0}}], "agreement_of_the_functionals": {"shifts_whose_sign_they_agree_on": 3, "shifts_whose_sign_they_disagree_on": 0, "their_mean_span": "0.16 eV, or 6% of the shifts' mean size"}, "clean_face's_top_atoms'_binding_energies_in_r²SCAN_eV": ["Si bonded to 2 Si and 4 Ti, 0.1 Å deep: 99.04", "Ti bonded to 8 Si, 0.1 Å deep: 453.74", "Ti bonded to 10 Si, 2.2 Å deep: 453.35", "Ti bonded to 10 Si, 2.1 Å deep: 453.68", "Si bonded to 2 Si and 5 Ti, 2.2 Å deep: 99.11"], "structure": {"about": "In Å, with z along the outward normal. The atoms with lines are numbered, and the rest of the species and the slab's nearest atoms follow.", "cell_ang": [[12.547, 0.0, 0.0], [-1.763, 12.492, 0.0], [0.0, 0.0, 18.0]], "atoms": ["O1 0.00 0.00 0.00", "Ti2 1.46 -0.35 -1.13", "Si3 -1.26 0.30 -1.05", "Si -3.77 0.45 -1.16", "Si -1.55 1.46 -3.29", "Si 1.06 0.97 -3.27", "Si 2.27 -2.79 -1.20", "Si 2.00 -1.63 -3.33", "Ti -2.10 2.81 -1.21", "Ti -0.72 -1.15 -3.26", "Si 3.27 1.67 -1.16", "Ti -2.93 -2.00 -1.21", "Si 4.32 -0.81 -1.17", "Si 0.44 2.73 -0.88", "Si -0.29 -2.69 -1.28", "Si -3.41 -0.64 -3.32", "Ti 3.79 0.43 -3.34"]}, "run_times": ["the ground state of a slab in VASP, in PBEsol and then RPBE and then r²SCAN (97 atoms): 1,938 s on 16 vCPUs (Intel Xeon).", "a core hole of a slab in VASP, in PBEsol and then RPBE and then r²SCAN, 3 runs (97 atoms): 2,145 to 2,635 s each on 16 vCPUs (AMD EPYC, Intel Xeon)."]}